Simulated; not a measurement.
{"formula": "Ga2MoO4(SeO3)2", "space_group": "Pnma", "property": "band gap under pressure", "method": {"name": "r²SCAN, from cells of slightly less and more volume with the shape and atoms relaxed, at 0 K", "program": "dft", "known_error": "In our tests of r²SCAN on nine mostly stiff crystals without moments, the gap's dE/d ln V was on average 1.0 eV from the measured one and its dE/dP 7 meV per GPa, though a soft crystal's error per GPa can be many times that."}, "notes": ["The remaining notes are on the crystal's structure and ground state.", "In a wide-gap oxide of Ti, V, Nb, Ta, Mo or W, the gap in r²SCAN is typically 0 to 15% below the measured edge of absorption, by our tests."], "caution": "Some of these results are doubtful; see the notes after them.", "structure": {"cell": {"a": 8.802, "b": 6.034, "c": 15.056}, "sites": [["Ga", "8d", 0.0025, 0.0061, 0.1478], ["Mo", "4c", 0.333, 0.25, 0.1634], ["Se", "4c", 0.2723, 0.25, 0.4931], ["Se", "4c", 0.3109, 0.25, 0.8076], ["O", "4c", 0.1101, 0.25, 0.7991], ["O", "4c", 0.1314, 0.25, 0.1101], ["O", "4c", 0.4051, 0.25, 0.5813], ["O", "4c", 0.4094, 0.25, 0.28], ["O", "8d", 0.0838, 0.5268, 0.6147], ["O", "8d", 0.1619, 0.5285, 0.9364], ["O", "8d", 0.161, 0.5285, 0.2395]], "relaxed_in": "r²SCAN", "starting_structure": "a measured one from the Crystallography Open Database"}, "values": {"gap_slope_with_pressure_meV_per_GPa": 18.6, "gap_slope_with_log_volume_eV": -0.8, "least_direct_gap_slope_with_log_volume_eV": -0.64, "hydrostatic_bulk_modulus_GPa": 42.8}, "ground_state": {"method": "r²SCAN", "program": "dft", "energy_above_hull_meV_per_atom": 0, "band_gap_eV": 3.93, "magnetic_order": "none"}, "notes_on_the_results": {"notes": ["With 2% less and more volume (steps of 0.02 in ln V), and the shape and atoms relaxed, the pressure changes by +0.89 and −0.82 GPa, which is a bulk modulus of 42.8 GPa. Each 1% of volume changes a by 0.46%, b by 0.13% and c by 0.41%.", "The r²SCAN gap changes by +13 meV when squeezed and by −19 meV when stretched, so dE/d ln V is −0.80 eV and dE/dP is 18.6 meV per GPa.", "The least direct gap changes by +10 meV when squeezed and by −16 meV when stretched, so its dE/d ln V is −0.64 eV and its dE/dP is 14.9 meV per GPa. The two sides differ, so that slope is rough.", "A slope of under 1 eV in the volume is within the method's error, so even its sign is unsure."]}, "run_times": {"this_property": ["r²SCAN relaxation in a fixed cell, 6 runs (60 atoms, 60 k-points): from 33 s (4 steps) to 5.2 min (8 steps) on 16 vCPUs, summing to 12 min.", "r²SCAN single point with band energies, 3 runs (60 atoms, 12 k-points, bands at 36 k-points): 22 to 59 s each on 16 vCPUs, summing to 2.3 min.", "Together these used 3.9 vCPU-hours."]}}